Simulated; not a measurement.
{"formula": "Sr3Ce2UAs6", "space_group": "C2/m", "property": "magnetic ground state among collinear orders", "method": {"name": "r²SCAN+rVV10", "program": "dft", "known_error": "On compounds of Ce, Yb and the actinides in our tests, it told rightly whether a magnet has a net moment or is an antiferromagnet in 29 of 41, and gave moments to 30 of 43 that have no magnetic order. Its competing phases and elements may have used any of our builds. Put on one zero, their energies agreed within 0.13 meV per atom in nine of ten, but about one magnetic run in fifty ended in another state."}, "notes": ["The moments are spins alone, and a site's is that within a sphere whose radius is about 0.4 of its atom's shortest bond.", "A label such as As1 counts that element's sites, in the structure's order.", "The values with spin–orbit coupling rest on a further run, with no atom moved and the spins started along c. All the others leave it out. A small change in Ce's spin doesn't show that the coupling matters little.", "r²SCAN leaves the 4f electron of trivalent Ce at the Fermi level, which can make an insulator a metal. A partly filled 4f shell has several states in r²SCAN, and a calculation can end in one that is up to 0.1 eV per atom above the lowest.", "A partly filled 5f shell has several states in r²SCAN, and a calculation can end in one that is up to 0.1 eV per atom above the lowest, with another gap and another ranking of the magnetic orders. In our tests, r²SCAN's volumes for metals with moments on uranium ran from 4% too small to 7% too large.", "The moments on uranium are the spins alone, without the orbital moment, which opposes the spin and is usually as large or larger. The real moments on uranium, and their order, may be quite different, and in many such metals they vanish.", "r²SCAN+rVV10 can give a metal moments that are too large, or that the real one lacks, and can choose the wrong order.", "The moment on Ce is the spin alone, without the orbital moment, which opposes the spin and is usually larger."], "caution": "Some of these results are doubtful; see the notes after them.", "values": {"magnetic_order": "antiferromagnetic", "kind_of_order_is_decided_in_this_method": true, "net_moment_μB_per_formula_unit": 0.0, "site_moments_μB": {"Ce": [0.65, -0.65], "U": [1.63, -1.63], "As1": [0.04, -0.04], "As2": [0.03, -0.03]}, "with_spin_orbit": {"sizes_of_spin_moments_μB": {"Ce": 0.62, "U": 1.45}}, "without_it_on_the_same_k_points": {"sizes_of_spin_moments_μB": {"Ce": 0.65, "U": 1.63}}, "list_of_orders": [{"order": "the ground state's order (spins opposed in none of the U–U pairs at 7.45 Å, all of the Ce–U pairs at 4.30 Å and none at 7.50 Å)", "energy_meV_per_magnetic_atom": -14.8}, {"order": "Ce opposed to U (spins opposed in none of the U–U pairs at 7.45 Å, all of the Ce–U pairs at 4.30 Å and all at 7.50 Å)", "energy_meV_per_magnetic_atom": -13.6}, {"order": "spins opposed in 2/3 of the U–U pairs at 7.45 Å, 2/3 of the Ce–U pairs at 4.30 Å and none at 7.50 Å", "energy_meV_per_magnetic_atom": -9.7}, {"order": "parallel spins", "energy_meV_per_magnetic_atom": 0}]}, "structure": {"cell": {"a": 7.445, "b": 12.894, "c": 7.503, "beta": 109.33}, "sites": [["Sr", "2a", 0, 0, 0], ["Sr", "4g", 0, 0.3311, 0], ["Ce", "4h", 0, 0.1663, 0.5], ["U", "2d", 0, 0.5, 0.5], ["As", "4i", 0.2528, 0, 0.7199], ["As", "8j", 0.2341, 0.3393, 0.7206]], "relaxed_in": "r²SCAN+rVV10", "starting_structure": "a calculated one from the Alexandria database"}, "ground_state": {"method": "r²SCAN+rVV10", "program": "dft", "energy_above_hull_meV_per_atom": 0}, "notes_on_the_results": {"notes": ["By their coarse meshes of k-points, the list's energies can be several meV off.", "One compound that might be among its lowest competing phases, Ce₅UAs₆ (from Alexandria, space group C2/m, with 12 atoms in its primitive cell), went uncalculated, so the energy above the hull may be too low.", "U spins are parallel out to 7.45 Å, and opposed in all of the U–U pairs at 7.50 Å and in all at 8.65 Å. Ce spins are parallel out to 7.45 Å, and opposed in all of the Ce–Ce pairs at 7.50 Å and in none at 8.60 Å.", "This is the lowest state found from 12 collinear starts. The list's distances and energies, per Ce or U atom, are from rougher runs with fewer k-points, on the structure relaxed from parallel spins. With the full k-points, and relaxed only where that promised a gain, this state lies 14.8 meV per Ce or U atom below parallel spins. Relaxing this order promised next to no gain, so its structure is the one to which the parallel start relaxed. The list leaves out further states, from −8.9 up.", "The ground state's Fermi level lies less than 0.1 eV above a gap of about 0.5 eV, with 2 electrons between them for every 24 atoms, and less than 0.1 eV below a gap of about 0.4 eV, with 2 holes between them for every 24 atoms. DFT can miss strong correlation in the 5f bands of uranium, so the real states at the Fermi level may be quite different."]}}